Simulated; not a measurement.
{"formula": "RbLi6(BO3)2F", "space_group": "Pnma", "property": "lattice thermal conductivity", "of": {"temperature_K": 300}, "method": {"name": "the phonons' Boltzmann equation with three-phonon, four-phonon and isotope scattering, and wave-like tunnelling between branches, on forces from r²SCAN", "program": "The DFT code, phono3py 4.13 and FourPhonon 1.3, with our own scripts for the force constants", "known_error": "In our test of r²SCAN near 300 K on 7 crystals with such strongly damped phonons, it was typically a factor of 1.4 from the measured value, and mostly too low."}, "notes": ["The conductivity is a mean over directions, for the perfect lattice as it is at 0 K, whether or not that survives to this temperature.", "The force constants were fitted to the forces in 36 randomly displaced supercells, with Born charges found by perturbation theory with r²SCAN.", "The strongest bonds set the cubic forces' share, which says little of a loosely held atom.", "The carriers' medians are weighted by the heat that each mode carries, and that of the free path needn't be the product of the other two. These medians follow whichever modes still carry the heat, so more scattering can raise them.", "Branches are counted from the lowest at each wavevector.", "The phonons' mesh has 63 wavevectors, and a listed mode's share of the heat is that of all its equivalent wavevectors together. The modes nearest Γ also stand for the longer waves that the mesh misses, so their shares, and those of the lowest frequencies, depend on the mesh. The four-phonon rates are sampled at random, so the lifetime and share of a mode that is scattered mostly that way can be far off.", "Tunnelling between branches is in the conductivity, and is left out of the shares of the heat and of the medians.", "An element's sites are numbered in the order in which the structure lists them.", "Wavevectors q are in the reciprocal axes of the conventional cell.", "The remaining notes are on the crystal's structure and ground state.", "The gap in r²SCAN is typically 20 to 30% too narrow, by our tests."], "caution": "Some of these results are doubtful; see the notes after them.", "values": {"conductivity_W_per_m_K": 1.5, "conductivity_by_axis_W_per_m_K": null, "isotopically_pure_conductivity_W_per_m_K": 1.6, "conductivity_in_100_nm_grains_W_per_m_K": 1.4, "frequency_below_which_heat_is_carried_in_100_nm_grains_cm-1": {"50%": 93, "90%": 288}, "percent_of_heat_by_the_lowest_three_branches_in_100_nm_grains": 33, "lattice_thermal_diffusivity_mm2_per_s": 0.58, "isochoric_heat_capacity_MJ_per_m3_K": 2.6, "heat_carriers": {"median_free_path_nm": 4.5, "median_speed_km_per_s": 2.2, "median_lifetime_ps": 1.9, "percent_of_heat_capacity_that_carries_half_the_heat": 1.1}, "frequency_below_which_heat_is_carried_cm-1": {"50%": 78, "90%": 271}, "percent_of_heat_by_frequency_cm-1": {"0 to 50": 42, "50 to 100": 18, "100 to 150": 11, "150 to 200": 11, "200 to 250": 6, "250 to 300": 4, "300 to 350": 2, "350 to 400": 1, "400 to 450": 1, "over 450": 4}, "percent_of_heat_by_branch": {"1": 20, "2": 16, "3": 3, "4": 1, "5": 6, "6": 0, "7 to 192": 55}, "modes_that_carry_the_most_heat": [{"branch": 2, "at": "q = (0, 1/3, 0)", "equivalent_wavevectors": 2, "frequency_cm-1": 19, "speed_km_per_s": 2.7, "lifetime_ps": 29, "percent_of_heat": 5.3}, {"branch": 1, "at": "q = (1/3, 0, 0)", "equivalent_wavevectors": 2, "frequency_cm-1": 35, "speed_km_per_s": 2.6, "lifetime_ps": 13, "percent_of_heat": 5.2}, {"branch": 1, "at": "q = (1/3, 0, 1/7)", "equivalent_wavevectors": 4, "frequency_cm-1": 42, "speed_km_per_s": 2.5, "lifetime_ps": 8.8, "percent_of_heat": 4.5}, {"branch": 2, "at": "q = (1/3, 1/3, 0)", "equivalent_wavevectors": 4, "frequency_cm-1": 47, "speed_km_per_s": 3.0, "lifetime_ps": 4.7, "percent_of_heat": 3.8}, {"branch": 5, "at": "q = (0, 1/3, 0)", "equivalent_wavevectors": 2, "frequency_cm-1": 39, "speed_km_per_s": 3.5, "lifetime_ps": 11, "percent_of_heat": 3.4}, {"branch": 1, "at": "q = (0, 0, 1/7)", "equivalent_wavevectors": 2, "frequency_cm-1": 24, "speed_km_per_s": 2.5, "lifetime_ps": 13, "percent_of_heat": 3.1}, {"branch": 2, "at": "q = (0, 0, 1/7)", "equivalent_wavevectors": 2, "frequency_cm-1": 36, "speed_km_per_s": 2.7, "lifetime_ps": 11, "percent_of_heat": 3.1}, {"branch": 1, "at": "q = (0, 1/3, 1/7)", "equivalent_wavevectors": 4, "frequency_cm-1": 37, "speed_km_per_s": 2.6, "lifetime_ps": 6.7, "percent_of_heat": 2.9}], "heat_capacity_weighted_anharmonic_linewidth_percent_of_frequency": 4.5, "cubic_forces_at_classical_thermal_displacements_percent_of_harmonic": 17, "four_phonon_percent_of_heat_carrying_phonons_scattering": 16, "tunnelling_percent_of_conductivity": 42}, "structure": {"cell": {"a": 8.427, "b": 15.972, "c": 5.08}, "sites": [["Rb", "4c", 0.1245, 0.25, 0.1127], ["Li", "8d", 0.0729, 0.0579, 0.8636], ["Li", "8d", 0.2001, 0.0372, 0.2981], ["Li", "8d", 0.2135, 0.6391, 0.1176], ["B", "8d", 0.0704, 0.587, 0.5946], ["O", "8d", 0.071, 0.1055, 0.5229], ["O", "8d", 0.0776, 0.5713, 0.8642], ["O", "8d", 0.2096, 0.5773, 0.4518], ["F", "4c", 0.3171, 0.25, 0.5907]], "relaxed_in": "r²SCAN", "starting_structure": "a measured one from the Crystallography Open Database"}, "ground_state": {"method": "r²SCAN", "program": "dft", "energy_above_hull_meV_per_atom": 5, "magnetic_order": "none"}, "notes_on_the_results": {"notes": ["The values by direction aren't settled, since the mesh of phonons is too coarse for them.", "The conductivity would be 12% higher without four-phonon scattering, and unchanged in the relaxation-time approximation.", "Our own correction for the longest sound waves, which phono3py's mesh samples poorly, gives 8% of the conductivity.", "The grains' walls are taken to scatter every phonon. The conductivity in grains includes 0.64 W/(m K) of tunnelling, which was calculated again with the walls' scattering added to the modes' widths.", "Tunnelling isn't calculated again for the mean values without four-phonon scattering and with one isotope of each element, but is held at 0.64 W/(m K).", "By the fitted force constants, the lowest optical mode at Γ is 47 cm⁻¹, moving the atoms mostly along c, with 62% of its kinetic energy on O (22% on O1 and 20% on O2), 23% on Li and 14% on B; and the lowest mode of the waves that double the cell, at q = (0, 1/2, 0), is 25 cm⁻¹, moving the atoms mostly along c, with 36% of its kinetic energy on O (12% on O1 and 12% on O2), 34% on Rb and 15% on Li. Under 40 cm⁻¹ the fit can be off by tens of cm⁻¹, and can hide a weak instability. A mode can be low because its atoms are heavy, so these shares needn't show which atom is held most loosely.", "At 300 K its phonons are strongly damped. Heat then also shifts their frequencies, which is left out, and can change the value by a third or more.", "A separate calculation of its harmonic spectrum, by frozen waves, found no imaginary mode at its own wavevectors."]}, "run_times": {"this_property": ["Drawing of randomly displaced supercells: 7 s on 4 vCPUs (AMD EPYC).", "r²SCAN single point, 40 runs: from 9 s (192 atoms, 2 k-points) to 66 s (320 atoms, 1 k-point) on 16 vCPUs, summing to 17 min.", "r²SCAN DFPT permittivity and Born charges with their ground state (64 atoms, 12 k-points, further k-points of its own for the field's response): 35 s on 16 vCPUs (AMD EPYC).", "phono3py and FourPhonon, phonon Boltzmann transport with three-phonon scattering and randomly sampled four-phonon processes, after a fit of force constants to given forces (64 atoms, 63 three-phonon q-points): 17 min on 16 vCPUs (AMD EPYC).", "Together these used 9.2 vCPU-hours."]}}